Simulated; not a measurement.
{"formula": "Ge4Se3S", "space_group": "P-1", "property": "point defect", "of": {"defect": "F on S's site"}, "method": {"name": "HSE06 supercell at one k-point, with the atoms relaxed from where r²SCAN+rVV10 left them after a search in PBEsol, and corrected for its size, with r²SCAN+rVV10's changes of energy in a larger supercell of 144 atoms", "program": "VASP 6.6.1, with our DFT code for the band gap and the permittivities, and pydefect 0.10.1 for the correction", "known_error": "Twenty donors' levels were 0.13 eV from measured ones on average, but the eight deeper than 0.1 eV were 0.3 off and the worst 1.2; those tests had no larger supercell and no relaxation in the hybrid."}, "notes": ["Charges from +1 to −1 were calculated, in a supercell of 64 atoms whose images lie 11.8 Å apart. There, at one mean-value k-point, away from Γ, VASP relaxed eleven defect structures with PBEsol, and then, with r²SCAN+rVV10, the best at each charge that the defect held. A relaxation stops, often at its first step in the second functional, once it is predicted to gain under 4 meV more in the first or 8 meV in the second, and that gain is counted. One that runs out of steps may have up to 50 meV left. The size correction (after Kumagai and Oba) uses a static permittivity of 17 to 22 by axis.", "Only the nearest neighbours are listed, so longer bonds may be left out.", "The remaining notes are on the crystal's structure and ground state.", "The gap in r²SCAN+rVV10 is typically 20 to 30% too narrow, by our tests."], "structure": {"cell": {"a": 5.877, "b": 5.877, "c": 11.481, "alpha": 101.78, "beta": 102.24, "gamma": 100.62}, "sites": [["Ge", "2i", 0.1279, 0.2457, 0.1247], ["Ge", "2i", 0.2415, 0.6162, 0.6207], ["Ge", "2i", 0.244, 0.8698, 0.3799], ["Ge", "2i", 0.3624, 0.255, 0.8678], ["Se", "2i", 0.2074, 0.6968, 0.1511], ["Se", "2i", 0.2975, 0.8065, 0.8499], ["Se", "2i", 0.3034, 0.2988, 0.3547], ["S", "2i", 0.1889, 0.2113, 0.6501]], "relaxed_in": "r²SCAN+rVV10", "starting_structure": "an ordered model of a disordered alloy, made by putting other elements into a structure from the Materials Project or the Crystallography Open Database and relaxing it with the learned potential PET-OMat"}, "values": {"host_band_gap_eV": 1.46, "stable_charges": [1, -1], "transition_levels": [{"charges": "+1/-1", "above_valence_band_eV": 1.09, "below_conduction_band_eV": 0.38}]}, "ground_state": {"method": "r²SCAN+rVV10", "program": "our DFT code", "energy_above_hull_meV_per_atom": 31, "magnetic_order": "none"}, "notes_on_the_results": {"notes": ["VASP then relaxed the perfect cell and three of the defect's structures in HSE06, on the same lattice but without dispersion forces. The perfect cell's atoms moved by up to 0.02 Å, which gained 0.02 eV, and the defect's structures were given the same moves beforehand. The valence-band top is the perfect cell's highest level, moved by r²SCAN's step from its k-point to the true top. The gap of 1.46 eV is HSE06's by our DFT code on r²SCAN's structure, plus the 0.01 eV by which relaxing widened it at the cell's k-point.", "With r²SCAN+rVV10, VASP also relaxed the states that are stable or nearly so in a larger supercell, of 144 atoms whose images lie 15.6 Å apart, and corrected them likewise. That changed their energies by −0.02 eV at +1, +0.05 eV at 0 and +0.03 eV at −1. HSE06 wasn't run in that cell, and its energies at those charges are given the same changes.", "As the Fermi level rises through the gap, the defect's charge goes from +1 to −1. (+1/−1) lies 1.09 eV above the valence-band top and 0.38 eV below the conduction-band bottom. It takes more than one electron at once (negative U), and there the charge 0 lies 0.13 eV higher.", "Counting from the valence-band top, the study from r²SCAN+rVV10's energies, in HSE06's gap of 1.45 eV on r²SCAN's structure, has (+1/−1) at 0.97 eV.", "At a charge of +1, it has 2 Ge at 2.04 to 2.09 Å, where S had 3 Ge at 2.43 Å, and lies 0.7 Å off the site, and one Ge atom has moved 1.0 Å away from the defect's site. At a charge of −1, it has 2 Ge at 2.03 to 2.06 Å, where S had 3 Ge at 2.43 Å, and lies 0.7 Å off the site, and one Ge atom has moved 1.1 Å towards the defect's site.", "The defect's own relaxation in HSE06 gained 0.02 eV at +1, 0.02 eV at 0 and 0.03 eV at −1.", "The following capture's numbers are only for information, and aren't settled, since one of its two states isn't counted as stable. At a charge of −1 the defect can capture a hole from the valence-band top, which frees 0.96 eV. The atoms then move, by 8.1 amu^½ Å in mass-weighted distance, and give 0.30 eV to phonons, so the emission peaks at 0.67 eV. Of that relaxation, 0.05 eV is the correction for the cell's size, mostly for the ions' polarisation beyond it. The motion and its forces are only those within the cell. By the forces that set off that motion, the phonons' mean energy is 15 meV, and so the Huang–Rhys factor is 20. That makes the band 0.16 eV wide at half its height in the cold, and 0.30 eV at 300 K. The two states' parabolas cross 0.37 eV up, which is the classical barrier to capture without light. Any error in HSE06's gap passes into these energies. This capture is at the level (0/−1), 0.96 eV above the valence-band top and 0.50 eV below the conduction-band bottom. That isn't among the levels above, since the state at a charge of 0 misses being stable by 0.13 eV where it comes nearest. In that state, with one unpaired electron and 48% of the atoms' spin on one Ge, it has 2 Ge at 1.97 to 2.13 Å, where S had 3 Ge at 2.43 Å, and lies 0.8 Å off the site."]}, "run_times": {"this_property": ["Our DFT code, r²SCAN single point (16 atoms, 32 k-points): 13 s on 4 vCPUs (AMD EPYC).", "Our DFT code, r²SCAN single point (16 atoms, 140 k-points): 18 s on 16 vCPUs (AMD EPYC).", "Our DFT code, r²SCAN single point with band energies, 3 runs (16 atoms): from 8 s (60 k-points, bands at 4 k-points) to 20 s (32 k-points, bands at 133 k-points) on 16 vCPUs (AMD EPYC), summing to 41 s.", "Our DFT code, r²SCAN single point with band energies (16 atoms, 32 k-points, bands at 15 k-points): 17 s on 4 vCPUs (AMD EPYC).", "Our DFT code, HSE06 single point with band energies (16 atoms, 60 k-points, bands at 9 k-points): 6.8 min on 32 vCPUs (AMD EPYC).", "Our DFT code, r²SCAN DFPT Γ-point phonons, permittivity and Born charges with their ground state (16 atoms, 84 k-points, 216-point k-mesh for the density and further k-points of its own for the field's response): 7.6 min on 16 vCPUs (AMD EPYC).", "pydefect, finite-size charge corrections, 15 runs: 2 to 3 s each on 4 vCPUs (AMD EPYC), summing to 38 s.", "Its runs, timed or not, include those on the perfect crystal, and the semilocal search for the defect's structures."]}}